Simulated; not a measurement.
{"formula": "Sc4FeGa", "space_group": "P-1", "property": "electric field gradients and quadrupole couplings", "method": {"name": "r²SCAN", "program": "dft", "known_error": "In our tests on 74 crystals, none a known magnet or with a U, 83 quadrupole couplings lay typically 10% from the measured ones, but small ones can be far off, and in four salts with nearly degenerate d orbitals Fe's Mössbauer splittings were mostly 1.6 to 3 times too large."}, "notes": ["The gradients are for atoms at rest. Vzz is the tensor's principal value of largest size. A coupling is the size of eQVzz/h, for the isotope's tabulated quadrupole moment Q (Stone, IAEA, INDC(NDS)-0833, 2021). A site's number counts its element's sites in the structure's order.", "The gradients are those of the magnetic state, whose order, uneven filling of the orbitals or slight distortion can give a site a gradient or an asymmetry that the structure's symmetry forbids. Where it makes a site's atoms differ, the largest is given. An NQR line leaves out the hyperfine field of that order, which would split it.", "The remaining notes are on the crystal's structure and ground state.", "r²SCAN puts the magnetic metals Cr, Fe and Co too low in energy beside many of their compounds, so one that has been made can seem unstable, most of all where that element is among its competing phases.", "r²SCAN can give a metal moments that are too large, or that the real one lacks, and can choose the wrong order."], "caution": "Some of these results are doubtful; see the notes after them.", "structure": {"cell": {"a": 5.54, "b": 6.993, "c": 7.609, "alpha": 112.09, "beta": 103.9, "gamma": 102.84}, "sites": [["Sc", "2i", 0.0438, 0.3665, 0.2345], ["Sc", "2i", 0.1972, 0.8553, 0.2644], ["Sc", "2i", 0.3351, 0.3519, 0.6467], ["Sc", "2i", 0.368, 0.1539, 0.973], ["Fe", "2i", 0.2513, 0.5015, 0.9997], ["Ga", "2i", 0.3475, 0.7708, 0.6115]], "relaxed_in": "r²SCAN", "starting_structure": "a calculated one from the Alexandria database"}, "values": {"sites": {"Sc1": {"Vzz_1e21_V_per_m2": 2.29, "asymmetry": 0.82, "isotope": "45Sc", "quadrupole_coupling_size_MHz": 12.2, "highest_NQR_line_MHz": 2.42}, "Sc2": {"Vzz_1e21_V_per_m2": -3.08, "asymmetry": 0.73, "isotope": "45Sc", "quadrupole_coupling_size_MHz": 16.4, "highest_NQR_line_MHz": 3.31}, "Sc3": {"Vzz_1e21_V_per_m2": 3.02, "asymmetry": 0.9, "isotope": "45Sc", "quadrupole_coupling_size_MHz": 16.1, "highest_NQR_line_MHz": 3.14}, "Sc4": {"Vzz_1e21_V_per_m2": -1.35, "asymmetry": 0.85, "isotope": "45Sc", "quadrupole_coupling_size_MHz": 7.19, "highest_NQR_line_MHz": 1.42}, "Fe": {"Vzz_1e21_V_per_m2": -4.36, "asymmetry": 0.38}, "Ga": {"Vzz_1e21_V_per_m2": 7.73, "asymmetry": 0.24, "Vzz_axis": "at 69° to its shortest bond (to Sc)", "isotope": "69Ga", "quadrupole_coupling_size_MHz": 31.9, "highest_NQR_line_MHz": 16.1}}}, "ground_state": {"method": "r²SCAN", "program": "dft", "energy_above_hull_meV_per_atom": 88, "magnetic_order": "antiferromagnetic"}, "notes_on_the_results": {"notes": ["By Löwdin's projections, Ga's p orbital along the axis of Vzz holds 0.97 electrons, and the two across it 1.05 each on average. These counts move charge from anions to cations, so they compare only between sites with like neighbours, and to about 0.03 electron. In our tests an imbalance of under 0.2 electron followed the gradient poorly.", "At Sc1, Sc2, Sc3, Sc4 and Fe, a coarser mesh of k-points may change the gradient by up to a quarter, or by 0.04 × 10²¹ V/m² where it is small.", "Where the asymmetry is near 1, Vzz's sign and axis say little.", "The remaining notes are on the crystal's structure and ground state.", "The crystal's relaxation began in space group C2/c with 12 atoms in the primitive cell, and didn't keep that symmetry.", "Against the structure on which the magnetic orders were first compared, the lowest one's relaxation strains the crystal by up to 6.3% and shifts atoms by up to 0.25 Å."]}, "run_times": {"this_property": ["r²SCAN single point with electric field gradients, 2 runs (24 atoms, spin-polarised): 5.1 min (192 k-points) and 20 min (420 k-points) on 16 vCPUs (AMD EPYC).", "r²SCAN single point (24 atoms, 180 k-points, spin-polarised): 5.3 min on 16 vCPUs (AMD EPYC).", "Together these used 8.2 vCPU-hours."]}}